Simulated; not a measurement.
{"formula": "Nb3Ru", "space_group": "Fm-3m", "property": "Bader charges", "method": {"name": "r²SCAN, with Bader's analysis of the density", "program": "our DFT code", "known_error": "In our tests on over 100 crystals, our DFT code's and VASP's mean charges of an element differed by 0.01 e in the median, and by about 0.3 e at most, in perchlorates, where our DFT code's match a calculation with all the electrons."}, "notes": ["Sites are numbered by element in the order of the structure's list, and are given only where an element's atoms differ by 0.05 e or more.", "A Bader charge is not an oxidation state: in a salt it's usually smaller, and in an alloy it also counts how the atoms share the space.", "Our own script averages the atoms' charges, and gives any maximum of the density on a bond between two like atoms of a non-metal or metalloid to those atoms.", "Electrons between the atoms, as in an electride, count as an atom's unless the density has a maximum there."], "values": {"mean_charges_e": {"Nb": 0.49, "Ru": -1.46}, "charges_of_unlike_sites_e": {"Nb1": 0.12, "Nb2": 0.67}, "mean_basin_volumes_Å3": {"Nb": 15.4, "Ru": 20.2}}, "structure": {"cell": {"a": 6.431}, "sites": [["Nb", "4a", 0, 0, 0], ["Nb", "8c", 0.25, 0.25, 0.25], ["Ru", "4b", 0.5, 0.5, 0.5]], "relaxed_in": "r²SCAN", "starting_structure": "a calculated one from the Alexandria database"}, "ground_state": {"method": "r²SCAN", "program": "our DFT code", "energy_above_hull_meV_per_atom": 14, "magnetic_order": "none"}, "notes_on_the_results": {"notes": ["The remaining notes are on the crystal's structure and ground state.", "The crystal lies 14 meV per atom above another structure of this formula, one from OQMD in space group P4/mmm."]}, "run_times": {"this_property": ["Our DFT code, r²SCAN single point with Bader charges (4 atoms, 15×15×15 k-mesh): 15 s on 4 vCPUs (Intel Xeon)."]}}